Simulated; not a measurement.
{"formula": "AgZnGaSe3", "space_group": "Cm", "property": "surface energy and band edges", "of": {"face": "(1 0 0)", "terminations": ["Se, with Zn at 0.13 Å beneath it as cut", "Se, with Ga at 0.14 Å beneath it as cut"]}, "method": {"name": "r²SCAN+rVV10 on a slab", "program": "dft"}, "notes": ["The cut breaks 4.3 Ga–Se (2.41 Å) and 4.3 Zn–Se (2.48 Å) bonds per nm², for the two new faces together.", "The slab's two sides differ, so its energy and stress are their means, and any pair of numbers is in the order of the terminations.", "The slab is bare and stoichiometric. A learned potential (PET-OMat) chose its cut.", "The remaining notes are on the crystal's structure and ground state.", "r²SCAN+rVV10 puts Cu's and Ag's filled d levels too high, so such a compound's gap is typically 0.6 to 1.1 eV too narrow, and can close."], "caution": "Some of these results are doubtful; see the notes after them.", "structure": {"cell": {"a": 13.524, "b": 3.984, "c": 5.9, "beta": 116.03}, "sites": [["Ag", "2a", 0, 0, 0], ["Zn", "2a", 0.3318, 0, 0.345], ["Ga", "2a", 0.6635, 0, 0.6589], ["Se", "2a", 0.1752, 0, 0.9169], ["Se", "2a", 0.4972, 0, 0.2873], ["Se", "2a", 0.8212, 0, 0.5713]], "relaxed_in": "r²SCAN+rVV10", "starting_structure": "a calculated one, made by putting other elements into a structure from the Materials Project or the Crystallography Open Database and relaxing it with the learned potential PET-OMat", "slab": {"atoms": 24, "thickness_A": 24.3, "surface_cell": {"a": 3.98, "b": 5.9, "gamma": 90.0}}}, "values": {"mean_surface_energy_J_per_m2": null, "ionisation_energy_eV": null, "electron_affinity_eV": null}, "ground_state": {"method": "r²SCAN+rVV10", "program": "dft", "energy_above_hull_meV_per_atom": 21, "magnetic_order": "none"}, "notes_on_the_results": {"notes": ["As cut, the slab has an electric field inside, from a polar cut or from charge that passes between its sides, and it wasn't relaxed. Another termination of this face needn't have one. Such a field tilts a slab's levels, and makes its energy depend on its thickness. So its figures are unreliable, and none is given as a value."], "on_the_method": {"known_error": "None applies, since it gives no value."}}, "run_times": {"this_property": ["The learned potential PET-OMat, first guess at the structure, which DFT may not use (6 atoms): 7 s on 4 vCPUs (AMD EPYC).", "The learned potential PET-OMat, screening and relaxations of candidate slabs, 5 runs (at most 128 atoms): from 35 s (1 face) to 3.1 min (14 faces) on 16 vCPUs, summing to 6.0 min.", "r²SCAN+rVV10 relaxation in a fixed cell (36 atoms, 8 k-points, cell with vacuum, 5 steps): 5 s on one H100 GPU.", "r²SCAN+rVV10 relaxation in a fixed cell (54 atoms, 8 k-points, cell with vacuum, 5 steps): 89 s on 16 vCPUs (AMD EPYC).", "r²SCAN+rVV10 single point, 7 runs: from 16 s (6 atoms, 204 k-points) to 3.7 min (36 atoms, 15 k-points, cell with vacuum) on 4 vCPUs, summing to 7.9 min.", "r²SCAN+rVV10 single point, 21 runs: from 21 s (12 atoms, 112 k-points) to 7.0 min (72 atoms, 50 k-points, cell with vacuum) on 16 vCPUs (AMD EPYC), summing to 37 min.", "r²SCAN+rVV10 single point with band energies (54 atoms, 15 k-points, bands at 22 k-points, cell with vacuum): 2.8 min on 16 vCPUs (AMD EPYC).", "r²SCAN+rVV10 single point with band energies, 2 runs (6 atoms, 135 k-points, bands at 1 k-point): 17 s each on 4 vCPUs (AMD EPYC).", "HSE06 single point with band energies (6 atoms, 135 k-points, bands at 1 k-point): 52 s on 16 vCPUs (Intel Xeon).", "HSE06 single point (36 atoms, 6 k-points, cell with vacuum): 21 min on 16 vCPUs (AMD EPYC).", "Together these used 19 vCPU-hours and 5 s of an H100.", "These runs were for 8 cuts of its faces together."]}}